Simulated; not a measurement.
{"formula": "RbTa3O6(TeO3)2", "space_group": "Pbcm", "property": "orbital make-up of the electronic states", "method": {"name": "r²SCAN, with Löwdin's projections of the states", "program": "our DFT code", "known_error": "In our tests on 61 crystals, our DFT code and VASP agreed within 0.05 eV on a centre and 1 point on a share nine times in ten, but another choice of orbitals often changes a share by 10 to 60% of itself, and typically moves a centre by 0.1 eV, or by 0.3 for an early metal's d and 0.7 for a metal's p."}, "notes": ["Our DFT code projects the states on free atoms' orbitals, made orthogonal by Löwdin's method, and our own script averages over energy, so counts and shares are approximate.", "A shell's centre is the mean energy of the middle 80% of its filled states, over all its element's atoms, and its marks are the means around their 10% and 90% points. Its count includes its share of the bonds, so a formally empty shell has one too.", "What a shell has below the lowest energy that is counted, as in the 2s bands of N, O and F, is left out, so its count can be short.", "Energies are from the valence-band top, and states are counted down to −12 eV, or −17 for Rb 4p and Te 5s. A shell may have gaps between its marks, so its centre is a mean and needn't be a level. Weight in a distant band can pull a mark far out, and the centre too.", "The shares of the highest filled and the lowest empty state are means over any states that are degenerate with them. Those within 0.3 eV can differ, since a flatter band nearby can outweigh that state.", "The rest of the states lies in shells that aren't named, such as most elements' outer s, or in no orbital, as between the atoms. Most metals' empty p shells aren't projected on, so their neighbours' counts and shares take in part of that weight.", "These states are calculated without spin–orbit coupling, which would split Rb 4p, Ta 5d and Te 5p.", "The remaining notes are on the crystal's structure and ground state.", "In a wide-gap oxide of Ti, V, Nb, Ta, Mo or W, the gap in r²SCAN is typically 0 to 15% below the measured edge of absorption, by our tests."], "structure": {"cell": {"a": 3.949, "b": 15.041, "c": 17.612}, "sites": [["Rb", "4d", 0.2149, 0.0749, 0.25], ["Ta", "4d", 0.2607, 0.7939, 0.25], ["Ta", "8e", 0.2543, 0.6505, 0.0695], ["Te", "8e", 0.3754, 0.0869, 0.5971], ["O", "4c", 0.7054, 0.25, 0], ["O", "4d", 0.2105, 0.3007, 0.25], ["O", "8e", 0.2149, 0.1459, 0.0675], ["O", "8e", 0.2855, 0.5682, 0.5237], ["O", "8e", 0.293, 0.708, 0.1679], ["O", "8e", 0.2958, 0.6042, 0.6737], ["O", "8e", 0.2966, 0.5309, 0.127]], "relaxed_in": "r²SCAN", "starting_structure": "a calculated one from the Materials Project"}, "values": {"filled_shells": {"Rb 4p": {"electrons_per_atom": 6.0, "centre_eV": -8.61, "lower_mark_eV": -8.8, "upper_mark_eV": -8.4}, "Ta 5d": {"electrons_per_atom": 2.3, "centre_eV": -3.72, "lower_mark_eV": -5.5, "upper_mark_eV": -1.8}, "Te 5s": {"electrons_per_atom": 1.4, "centre_eV": -7.81, "lower_mark_eV": -9.8, "upper_mark_eV": -0.8}, "Te 5p": {"electrons_per_atom": 1.8, "centre_eV": -4.19, "lower_mark_eV": -5.6, "upper_mark_eV": -1.0}, "O 2p": {"electrons_per_atom": 4.9, "centre_eV": -2.47, "lower_mark_eV": -5.2, "upper_mark_eV": -0.6}}, "shares_within_0.3_eV_of_the_valence_band_top_percent": {"O 2p": 90, "Te 5p": 4, "Te 5s": 4, "Ta 5d": 1, "the rest": 2}, "shares_within_0.3_eV_of_the_conduction_band_bottom_percent": {"Ta 5d": 74, "Te 5p": 13, "O 2p": 7, "the rest": 6}, "shares_of_the_highest_filled_state_percent": {"O 2p": 91, "Te 5s": 4, "Te 5p": 3, "the rest": 2}, "shares_of_the_lowest_empty_state_percent": {"Ta 5d": 71, "Te 5p": 17, "O 2p": 6, "the rest": 6}}, "ground_state": {"method": "r²SCAN", "program": "our DFT code", "energy_above_hull_meV_per_atom": 0, "magnetic_order": "none"}, "notes_on_the_results": {"notes": ["The highest energy at which Rb 4p holds most of the states is −8.43 eV, and the next band begins 2.60 eV above that."]}, "run_times": {"this_property": ["Our DFT code, r²SCAN single point with density of states (72 atoms, 63 k-points, 224-point k-mesh for the density of states): 6.8 min on 16 vCPUs (AMD EPYC)."]}}